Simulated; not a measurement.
{"step": "Ru(CH2CHCHCH2)(PhEt)* → Ru(PhEt)* + CH2CHCHCH2*", "covered_by": "O*, 12 in the cell, or 7.5 a nm²", "abbreviations": {"PhEt": "ethylbenzene, C8H10"}, "face": "Ru(0001)", "about": "Part of a network of reactions for the thermal atomic layer deposition of Ru on itself. The slab was cut from the crystal at rev-vdW-DF2's lattice (a = 2.711, c = 4.276 Å), and is 6.4 Å thick, with its lowest 50% of atoms held. In rev-vdW-DF2's tests of this slab with Cl, CO and an adatom, a finer k-mesh than the energies' moved an energy of adsorption by up to 0.01 eV (0.5%), a wider cell (where the site was the same) by 0.01 eV (0.6%), and more held layers by 0.07 eV (3.3%), where the percentages are of those energies' mean size.", "method": "Plane-wave PAW DFT in our DFT code. rev-vdW-DF2 made the structures and vibrations, from starts that learned potentials proposed, and r²SCAN+rVV10, optB88-vdW and RPBE are single points on those structures. optB88-vdW is close kin to rev-vdW-DF2, so their agreement shows little. RPBE has no dispersion, so it binds large fragments too weakly, to the slab and to each other. A star marks what is adsorbed. Energies are electronic, with no zero-point energy unless they say so. PET-MAD ran with D3 dispersion. The slab is Ru100, with its lowest 50 atoms held, in a cell of 1.59 nm² by 25 Å, with a dipole correction. Its k-mesh is 2×2 shifted for structures and 3×3 shifted for energies, which are extrapolated from a Gaussian smearing of 0.2 eV. Each energy had a search for lower electronic states. rev-vdW-DF2's also tested for a magnet, and the other methods have spin only where it found one. In a bond or a structure the slab's atoms are marked (s) and the layer's (l), and z is from the slab's highest atom under the layer alone. Atoms count as bonded within 1.22 times the sum of their covalent radii plus 0.1 Å, and hollows of different stacking aren't told apart. Wavenumbers are with the slab held still, so by the reduced mass the stretch of a bond to one of its atoms is too low, by up to about half where that atom is much the lighter. The layer is held still too, so the stretch of a heavy atom's bond to one of its light atoms can be several times too low. The layer's copies are spectators, and whatever the equation names is added to them. Every structure has that same count, which stay whole on the slab but are arranged anew, and its energy is taken against the layer alone, as its own search arranged it, which needn't be the lowest way. What is added can squeeze the spectators into the rest of a small cell, which can cost more than on a wide face at this coverage. Only a metal atom that is added, bare or in a complex, may bond to spectators, and not if one of its ligands is their like. Any other bond to one counts as another species, and so as another step. Whether such a layer would form, or last at a process's temperature, isn't tested here. Each reactant and product is at its lowest found, in a cell of its own with the whole layer. But Ru(CH2CHCHCH2)(PhEt)* was sought by landing the free molecule, so a lower form may lie behind a barrier. A path may pass through such a form, and the values still count from the given one.", "the_layer_alone_in_rev-vdW-DF2": {"copies_by_their_bonds": {"O to 3 Ru": 12}}, "search": "The learned potential PET-MAD began 32 scans, tried tops in 96 further arrangements of the spectators, and refined the lowest. Another search began from a low pose of Ru(CH2CHCHCH2)(PhEt)* that DFT had relaxed. DFT tried only the lowest few paths, and a lower one may exist. Moves between sites, of the spectators too, are taken to be faster than the step.", "known_errors": ["Against 15 barriers of small molecules on Ru, Rh, Ir and NiAl, derived from measurements (three are those of functionals that match molecular beams, one of them RPBE), the mean absolute error was 0.41 eV (46% of the mean size) in rev-vdW-DF2, 0.50 (55%) in r²SCAN+rVV10, 0.35 (39%) in optB88-vdW and 0.16 (18%) in RPBE. On average rev-vdW-DF2 put the 7 from the gas 0.56 eV (77%) too low, the 5 splittings on the surface 0.29 eV (31%) too low and the 3 recombinations 0.28 eV (22%) too high. In rev-vdW-DF2, 29 differences between them of over 0.2 eV (0.87 on average) were 58% off, and 86% had the right sign. So rev-vdW-DF2 missed our pass mark (0.2 eV and 25%, with differences under 50% off and 85% right in sign). RPBE met it. Trends between faces are barely tested. No measured case had a halogen, a precursor or a large ligand, or was on Mo or a silicide.", "In all 26 whole reactions that were checked against tabulated enthalpies (of metal halides, carbonyls and RuO₄), all four methods put the way from the gaseous precursor to the film too far uphill, by a mean 1.6 to 1.9 eV a molecule (47% to 57% of the mean size). Their spread doesn't show this error, and how it's shared among the steps is unknown.", "That check is of clean faces. Among spectators only two values were checked, water's binding among O on Ru and CO's barrier to burning among O on Rh (with 0.44 of a layer, against the measured 0.5), and the mean absolute error was 0.18 eV (20% of the mean size) in rev-vdW-DF2, 0.33 (37%) in r²SCAN+rVV10, 0.18 (21%) in optB88-vdW and 0.27 (30%) in RPBE. These are too few for a pass.", "A lower arrangement may exist. A fragment that is no step's reactant has seldom had such a start.", "Of 161 random states and tops on covered faces, a search twice as long from another seed found one lower by over 0.1 eV for 29 (18%), by 1.12 eV at most, and only a higher one for 25. It found one for 1 of the 2 that had none.", "In 14 random cases with no spin in the narrower cells, VASP's r²SCAN+rVV10 gave the saddles' heights over their two ends within 0.008 eV of this program's on average (1.0% of their mean size), and 0.04 eV at worst."], "outcome": "The top is a saddle that was converged on DFT's forces, with a negative curvature along its mode. DFT relaxations from its two sides gave the structures before and after it. Those could stop at 0.05 eV/Å, so either may be a shelf and no true minimum. It's the highest point of a path of several stages, not all of which DFT followed. The saddle's mode hardly changes the reacting Ru–C distance, so it's mainly another motion, such as a turn, a slide or an approach to the slab.", "top_above_the_reactants_eV": {"covered": {"r²SCAN+rVV10": 2.47, "optB88-vdW": 2.07, "RPBE": 1.94}, "clean": {"rev-vdW-DF2": 0.65, "r²SCAN+rVV10": 0.56, "optB88-vdW": 0.75, "RPBE": 1.2}}, "top_above_the_free_molecule_eV": {"covered": {"r²SCAN+rVV10": -0.38, "optB88-vdW": -0.34, "RPBE": 2.63, "signs": "differ, but only by RPBE's"}, "clean": {"rev-vdW-DF2": -2.87, "r²SCAN+rVV10": -3.45, "optB88-vdW": -2.66, "RPBE": 0.46}}, "rise_of_the_top_from_the_clean_face_eV": {"r²SCAN+rVV10": 3.07, "optB88-vdW": 2.32, "RPBE": 2.17, "signs": "agree"}, "entrance": "PET-MAD pressed the molecule through the layer onto the slab and lifted it off in several ways, and DFT relaxed only the highest point of the lowest one or two, with the height of its centre held and springs that keep its bonds from stretching far, which can raise it. A point whose layer then moved by over 0.8 Å is passed over, so the easiest way in may be lower. It lay 2.7 Å from the slab, and at -0.97 eV against the free molecule in rev-vdW-DF2. So no clear barrier over the gas was seen, but the potential may hide one further in.", "rates": {"about": "By transition-state theory, at kT/h over the highest in free energy of the top and the two sides, with no tunnelling, diffusion or count of equivalent paths. Where two fragments meet, a constant is per site, and is to be multiplied by both coverages. The adsorbate's atoms vibrate harmonically on a rigid slab, with imaginary modes and those under 50 cm⁻¹ raised to that, which understates the entropy of what is loosely bound. They leave out the layer's own vibrations and the entropy of its arrangements. The products apart have no energy here, so no rise to them is counted.", "°C": [200, 300, 400], "forward": {"rev-vdW-DF2_zero_point_change_to_the_top_eV": -0.06, "rev-vdW-DF2_prefactor_over_the_top_at_300_°C_per_s": "5.8e+14", "log10_rate_constant_per_s": {"rev-vdW-DF2": [-9.8, -5.4, -2.3], "r²SCAN+rVV10": [-11.0, -6.4, -3.2], "optB88-vdW": [-6.8, -2.9, -0.2], "RPBE": [-5.4, -1.8, 0.8], "range": [5.6, 4.6, 4.0], "range_without_RPBE": [4.2, 3.5, 3.0]}}, "from_the_gas": {"about": "Of an ideal gas that is trapped at every collision, and then either leaves or takes this step, on 15 sites a nm². It assumes a free way to where the path begins, which may be a ready hole in the layer, so the real chance may be orders of magnitude lower.", "collisions_per_site_and_s_at_10_Pa": [5000.0, 4500.0, 4200.0], "log10_chance_per_collision_if_the_way_in_is_free": {"rev-vdW-DF2": [-3.1, -3.2, -3.2], "r²SCAN+rVV10": [-0.2, -0.6, -1.0], "optB88-vdW": [-0.5, -0.9, -1.3], "RPBE": [-32.0, -27.0, -23.5], "range": [31.8, 26.4, 22.5], "range_without_RPBE": [2.9, 2.6, 2.2]}}}, "in_rev-vdW-DF2": {"apart": {"Ru(CH2CHCHCH2)(PhEt)*": "Ru to 4 Ru; H to 1 Ru; C to 1 Ru (×5)"}, "along_the_path": {"before": {"eV_against_the_top_on_the_structures_mesh": -0.61, "parting_Ru1–C5_Å": 2.18, "bonded": "Ru to 4 Ru; C to 1 Ru (×4); C to 2 Ru"}, "top": {"eV_against_the_top_on_the_structures_mesh": 0.0, "parting_Ru1–C5_Å": 3.32, "bonded": "Ru to 3 Ru; C to 1 Ru (×2)"}, "after": {"eV_against_the_top_on_the_structures_mesh": -0.99, "parting_Ru1–C5_Å": 3.75, "bonded": "Ru to 4 Ru; C to 1 Ru (×2)"}}, "at_the_top": {"bonds_to_the_slab_Å": {"Ru1–Ru(s)": [2.42, 2.47, 2.58], "C2–Ru(s)": [2.3], "C5–Ru(s)": [2.34]}, "own_bonds_Å": {"C2–C5": 1.41, "C5–C7": 1.46, "C7–C9": 1.34, "C12–C16": 1.52, "C16–C19": 1.5, "Ru1–C20": 2.41, "C19–C20": 1.41, "Ru1–C22": 2.15, "C20–C22": 1.43, "Ru1–C24": 2.32, "C22–C24": 1.43, "C24–C26": 1.42, "C19–C28": 1.43, "C26–C28": 1.4}, "bader_charge_e": 0.21, "bader_charges_e": {"Ru1": 0.2, "C2": -0.16, "C5": -0.11, "C7": -0.01, "C9": -0.01, "C12": 0.03, "C16": 0.04, "C19": -0.0, "C20": -0.09, "C22": -0.12, "C24": -0.08, "C26": -0.04, "C28": -0.08}, "work_function_eV": {"the_layer_alone": 6.06, "with_it": 4.72}, "wavenumbers_cm-1": "26i 46 53 61 72 83 84 99 120 124 144 152 159 180 186 236 249 254 267 294 372 403 406 462 519 555 587 613 621 721 723 732 764 799 832 848 868 882 909 911 945 948 970 979 982 1010 1029 1040 1070 1077 1120 1127 1145 1188 1199 1261 1298 1311 1319 1332 1350 1369 1393 1409 1418 1441 1445 1447 1455 1498 1604 2465 2832 2951 2967 3003 3006 3015 3025 3057 3064 3067 3079 3092 3095 3099 3144", "to_the_nearest_spectators_Å": ["H29–O(l) 2.36", "H8–O(l) 2.39", "H4–O(l) 2.61"]}}, "notes": ["In RPBE the reactant lies above the free molecule at this structure, so barriers and rates from that state mean little there."], "doubts": ["Some of these results are doubtful; see the notes after them."], "notes_on_the_results": {"doubts": ["Ru(CH2CHCHCH2)(PhEt)* has a ring that lies on the surface, and holds its Ru by only one carbon, so it's well on the way to splitting.", "In rev-vdW-DF2 1 of 7 starts of Ru(CH2CHCHCH2)(PhEt)* didn't stay as they were. The lowest of those became Ru(CH2CHCHCH2)* + PhEt*, 0.00 eV below the given state, which may be short-lived.", "Ru(CH2CHCHCH2)(PhEt)* on the clean face is 0.16 eV higher in rev-vdW-DF2 in the lowest pose found with no bond past the usual limit."]}, "run_times": ["a search for a fragment's layers with the learned potential PET-MAD (137 atoms): 3,325 s on 16 vCPUs (AMD EPYC).", "anneals by molecular dynamics, and relaxations with a learned potential, and not DFT (112 atoms): 113 s on one shared H100.", "relaxations with a learned potential, and not DFT (112 atoms): 1 s on one shared H100.", "rev-vdW-DF2 relaxation of a slab in our DFT code, 4 runs (112 atoms): 83 to 99 s each on 16 vCPUs (AMD EPYC).", "rev-vdW-DF2 single point on a slab in our DFT code, with a search for lower electronic states, 4 runs (112 to 141 atoms): 46 to 1,363 s each on 16 vCPUs (AMD EPYC, Intel Xeon).", "a search for a fragment's poses with the learned potential PET-MAD (129 atoms): 1,349 s on 16 vCPUs (AMD EPYC).", "a search for a step's saddles with the learned potential PET-MAD, 3 runs (129 to 141 atoms): 3,543 to 6,345 s each on 16 vCPUs (AMD EPYC, Intel Xeon).", "a search for a fragment's poses among spectators with the learned potential PET-MAD (141 atoms): 1,886 s on 16 vCPUs (Intel Xeon).", "rev-vdW-DF2 search for a saddle and its ends in our DFT code, with the learned potential PET-MAD choosing the steps, 2 runs (141 atoms): 16,829 to 27,020 s each on 16 vCPUs (Intel Xeon).", "r²SCAN+rVV10 single point on a slab in our DFT code, with a search for lower electronic states, 2 runs (112 to 141 atoms): 363 to 379 s each on 16 vCPUs (AMD EPYC).", "optB88-vdW single point on a slab in our DFT code, with a search for lower electronic states, 2 runs (112 to 141 atoms): 110 to 460 s each on 16 vCPUs (AMD EPYC, Intel Xeon).", "RPBE single point on a slab in our DFT code, with a search for lower electronic states, 2 runs (112 to 141 atoms): 75 to 121 s each on 16 vCPUs (AMD EPYC).", "rev-vdW-DF2 force constants of an adsorbate by finite differences in our DFT code, 5 runs (141 atoms): 1,115 to 2,584 s each on 16 vCPUs (AMD EPYC, Intel Xeon)."]}